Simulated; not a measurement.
{"formula": "NbS2I2", "space_group": "P-1", "property": "relaxed structure and formation energy", "method": {"name": "r²SCAN+rVV10", "program": "dft", "known_error": "On layered crystals in our tests, it missed measured formation enthalpies by 0.08 eV per atom and volumes by 1.9% on average. Its competing phases and elements may have used any of our builds. Put on one zero, their energies agreed within 0.13 meV per atom in nine of ten, but about one magnetic run in fifty ended in another state."}, "notes": ["The values with spin–orbit coupling rest on a further run, with no atom moved. All the others leave it out.", "The hull is built from a list of measured and predicted phases of these elements, in the same method. Most of those were relaxed by a learned potential and then loosely by DFT, which in a few left the potential's cell as it was.", "In our tests the cohesive energies of 22 transition metals missed by 0.4 eV per atom on average, and a compound carries its elements' errors in proportion.", "A label such as S1 counts that element's sites, in the structure's order.", "The formation energy is relative to bcc Nb, orthorhombic S₈ and solid I₂.", "The gap in r²SCAN+rVV10 is typically 20 to 30% too narrow, by our tests."], "caution": "Some of these results are doubtful; see the notes after them.", "values": {"formation_energy_eV_per_atom": -0.779, "energy_above_hull_meV_per_atom": 0, "cohesive_energy_eV_per_atom": 3.95, "band_gap_eV": 1.54, "gap_is_direct": false, "least_direct_gap_eV": 1.59, "density_g_per_cm3": 4.73, "volume_Å3_per_atom": 28.83, "magnetic_order": "none", "formation_energy_with_spin_orbit_eV_per_atom": -0.77, "band_gap_with_spin_orbit_eV": 1.51, "least_direct_gap_with_spin_orbit_eV": 1.57, "dimensions_of_bonding": 2, "is_polar": false, "nearest_neighbours_Å": {"S–S": 2.02, "Nb–S": 2.48, "Nb–I": 2.96}, "neighbours": {"Nb": "4 S (2 at 2.48 and 2 at 2.49 Å), 1 Nb at 2.84 Å and 4 I (1 at 2.96, 2 at 2.97 and 1 at 2.98 Å)", "S1": "1 S at 2.02 Å and 2 Nb at 2.49 Å", "S2": "1 S at 2.02 Å and 2 Nb at 2.48 Å", "I1": "2 Nb at 2.97 and 2.98 Å (104° apart)", "I2": "2 Nb at 2.96 and 2.97 Å (103° apart)"}, "lowest_mixture_of_other_formulas": [{"formula": "NbS2", "space_group": "P6_3/mmc", "share_of_atoms": 0.6, "formation_energy_eV_per_atom": -1.225, "structure_is_from": "the Materials Project"}, {"formula": "I2", "share_of_atoms": 0.4}]}, "structure": {"cell": {"a": 6.839, "b": 6.856, "c": 7.876, "alpha": 88.9, "beta": 115.73, "gamma": 117.23}, "sites": [["Nb", "2i", 0.123, 0.3796, 0.0012], ["S", "2i", 0.1539, 0.551, 0.2948], ["S", "2i", 0.18, 0.7248, 0.8744], ["I", "2i", 0.2718, 0.0803, 0.2394], ["I", "2i", 0.3306, 0.3129, 0.7593]], "relaxed_in": "r²SCAN+rVV10", "before_relaxation": {"source": "a guess, made by putting other elements into another crystal's structure, and relaxing or resizing it with learned potentials", "space_group": "P-1", "cell": {"a": 6.913, "b": 6.914, "c": 8.128, "alpha": 90.71, "beta": 112.13, "gamma": 117.17}, "sites": [["Nb", "2i", 0.1211, 0.3794, 0], ["S", "2i", 0.132, 0.5505, 0.2778], ["S", "2i", 0.1861, 0.7212, 0.8811], ["I", "2i", 0.2503, 0.0791, 0.2281], ["I", "2i", 0.3526, 0.317, 0.7718]]}}, "notes_on_the_results": {"notes": ["DFT reaches this structure both by itself and after a learned potential has taken the relaxation's first steps. No distortion of lower symmetry was looked for, except any that an order of spins or orbitals brings, so the crystal may be unstable against one.", "Through its 4 S and 4 I, Nb shares a face with 1 Nb, and edges with 2 Nb.", "The strongest bonds, judged by their lengths, form layers, and the shortest contact between those is S–I at 3.75 Å.", "Another structure of this formula, one built by analogy with a form of NbSe₂I₂, in space group C2/m, lies 1 meV per atom above the crystal, which counts as a tie, and has nearly the same volume.", "No moments survive from a start with parallel spins.", "The band gap is indirect, from a point near k = (−0.28, 0.26, 0.49) to the zone-boundary point k = (−0.5, 0.5, 0.5). At their nearest, the two edges' k-points lie 0.26 Å⁻¹ apart. The least direct gap lies at the zone-boundary point k = (−0.5, 0.5, 0.5). Here k is in the reciprocal axes of the conventional cell."]}, "run_times": {"relaxation_and_ground_state": ["The learned potential PET-MAD, first guess at the structure, which DFT may not use (10 atoms): 12 s on 4 vCPUs (Intel Xeon).", "r²SCAN+rVV10 single point, 2 runs (10 atoms, 48 k-points, spin-polarised): 11 to 13 s each on 16 vCPUs (Intel Xeon).", "r²SCAN+rVV10 single point (10 atoms, 3×3×3 k-mesh): 10 s on 4 vCPUs (Intel Xeon).", "r²SCAN+rVV10 relaxation, 4 runs (10 atoms): from 11 s (3×3×3 k-mesh, 4 steps) to 25 s (168 k-points, 2 steps) on 16 vCPUs (Intel Xeon), summing to 61 s.", "r²SCAN+rVV10 single point with band energies, 3 runs (10 atoms, 48 k-points): from 6 s (bands at 52 k-points) to 14 s (bands at 126 k-points) on 16 vCPUs (Intel Xeon), summing to 29 s.", "r²SCAN+rVV10+SOC single point with band energies (10 atoms, 3×3×3 k-mesh, bands at 13 k-points): 10 s on 16 vCPUs (Intel Xeon).", "Together these used 35 vCPU-minutes."]}}